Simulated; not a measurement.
{"formula": "RbFeInF6", "space_group": "C2", "property": "magnetic ordering temperature, exchange couplings and magnons", "method": {"name": "r²SCAN+U (U = 2.5 eV on Fe) fit to collinear orders' energies, with a classical Monte Carlo", "program": "The DFT code and UppASD 6.0.2", "known_error": "On oxides and fluorides with a U it was mostly too low, and came within a quarter of the measured ordering temperature for 7 of 9 in our first test but only 1 of 11 in a second, where it gave 0.1 to 2 times the measured one, and it was far too high for a ferromagnetic iodide."}, "notes": ["These values belong to the calculated collinear order, which may well not be the real one, and another order would have others.", "The couplings are from the energies of collinear orders, with the relaxed crystal held. 20 runs were made, in cells of up to 36 atoms. The k-meshes have 16 to 36 points.", "The remaining notes are on the crystal's structure and ground state.", "The crystal's structure is within 0.1 Å of space group P312.", "In our tests on five chlorides and bromides, the gap in r²SCAN with a U was up to 1.5 eV too narrow. We have tested no fluoride, whose gap may be several eV too narrow.", "r²SCAN+U can choose the wrong magnetic order, or give one to a crystal that really has none.", "With a U, an order of the d orbitals can distort a crystal far more than it really does."], "caution": "The crystal's structure or ground state is in some doubt; see the notes after the results.", "values": {"curie_temperature_K": null}, "structure": {"cell": {"a": 5.596, "b": 9.782, "c": 5.957, "beta": 90.05}, "sites": [["Rb", "2a", 0, 0, 0], ["Fe", "2b", 0, 0.6662, 0.5], ["In", "2b", 0, 0.333, 0.5], ["F", "4c", 0.1178, 0.5008, 0.6875], ["F", "4c", 0.1845, 0.8121, 0.6843], ["F", "4c", 0.187, 0.1929, 0.6944]], "relaxed_in": "r²SCAN+U (U = 2.5 eV on Fe)", "starting_structure": "a calculated one from the Alexandria database"}, "ground_state": {"method": "r²SCAN+U", "program": "dft", "energy_above_hull_meV_per_atom": 36, "magnetic_order": "ferromagnetic", "kind_of_order_is_decided_in_this_method": false}, "notes_on_the_results": {"notes": ["They are fitted to E = −Σ J e·e over pairs of unit vectors, so a positive J favours parallel spins. There are 7 couplings, out to 8.2 Å, which take in those of longer bonds. Of the couplings, 1 is too small to tell from none, and taken as none. The fit misses the energies by 0.00 meV per spin, where those energies span 0.04 meV per spin. The spins are Fe 4.0 μB, by the orders' net moments.", "No coupling reaches 0.01 meV, so its spins are as good as free, and there are no values.", "The remaining notes are on the crystal's structure and ground state.", "The crystal's relaxation began in space group P312 with 9 atoms in the primitive cell, and didn't keep that symmetry.", "The magnetic order is undecided, since the lowest states are too close to rank with confidence.", "The gap depends on the order: in r²SCAN+U and on the same k-points, another state, with opposed spins and no net moment, has a gap that is 0.07 eV wider."]}, "run_times": {"this_property": ["r²SCAN+U single point, 6 runs (18 atoms, spin-polarised): from 50 s (32 k-points) to 74 s (36 k-points) on 4 vCPUs (Intel Xeon), summing to 5.9 min.", "r²SCAN+U single point, 14 runs (spin-polarised): from 11 s (18 atoms, 32 k-points) to 56 s (36 atoms, 18 k-points) on 16 vCPUs (Intel Xeon), summing to 8.8 min.", "Together these used 2.8 vCPU-hours."]}}